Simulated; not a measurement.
{"formula": "Ti4CuSnC2", "space_group": "P-6m2", "property": "Bader charges", "method": {"name": "r²SCAN, with Bader's analysis of the density", "program": "our DFT code", "known_error": "In our tests on over 100 crystals, our DFT code's and VASP's mean charges of an element differed by 0.01 e in the median, and by about 0.3 e at most, in perchlorates, where our DFT code's match a calculation with all the electrons."}, "notes": ["A Bader charge is not an oxidation state: in a salt it's usually smaller, and in an alloy it also counts how the atoms share the space.", "Our own script averages the atoms' charges, and gives any maximum of the density on a bond between two like atoms of a non-metal or metalloid to those atoms.", "Electrons between the atoms, as in an electride, count as an atom's unless the density has a maximum there.", "The values leave out spin–orbit coupling."], "caution": "The crystal's structure or ground state is in some doubt; see the notes after the results.", "structure": {"cell": {"a": 3.099, "c": 13.359}, "sites": [["Ti", "2g", 0, 0, 0.3246], ["Ti", "2h", "1/3", "2/3", 0.1528], ["Cu", "1a", 0, 0, 0], ["Sn", "1d", "1/3", "2/3", 0.5], ["C", "2i", "2/3", "1/3", 0.2399]], "relaxed_in": "r²SCAN", "starting_structure": "a calculated one from the Open Quantum Materials Database"}, "values": {"mean_charges_e": {"Ti": 1.5, "Cu": -1.0, "Sn": -0.87, "C": -2.07}, "mean_basin_volumes_Å3": {"Ti": 9.8, "Cu": 20.1, "Sn": 25.1, "C": 13.4}}, "ground_state": {"method": "r²SCAN", "program": "our DFT code", "energy_above_hull_meV_per_atom": 90, "magnetic_order": "ferromagnetic", "kind_of_order_is_decided_in_this_method": false}, "notes_on_the_results": {"notes": ["The remaining notes are on the crystal's structure and ground state.", "The magnetic order is undecided, since a rougher run with opposed spins, which are slight within the atomic spheres, ended near or below parallel spins and wasn't followed up. DFT often gives a metal weak moments that the real one lacks, so this one's may not be real."]}, "run_times": {"this_property": ["Our DFT code, r²SCAN single point with Bader charges (8 atoms, 1,024 k-points, spin-polarised): 1.8 min on 4 vCPUs (Intel Xeon)."]}}